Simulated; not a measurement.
{"formula": "Ba6AsP3", "space_group": "R3", "property": "band gap under pressure", "method": {"name": "r²SCAN+rVV10, from cells of slightly less and more volume with the shape and atoms relaxed, at 0 K", "program": "dft", "known_error": "In our tests of r²SCAN on nine mostly stiff crystals without moments, the gap's dE/d ln V was on average 1.0 eV from the measured one and its dE/dP 7 meV per GPa, though a soft crystal's error per GPa can be many times that."}, "caution": "The crystal's structure or ground state is in some doubt; see the notes after the results.", "values": {"gap_slope_with_pressure_meV_per_GPa": 81.3, "gap_slope_with_log_volume_eV": -2.32, "least_direct_gap_slope_with_log_volume_eV": -2.04, "hydrostatic_bulk_modulus_GPa": 28.6}, "structure": {"cell": {"a": 8.194, "c": 21.343}, "sites": [["Ba", "9b", 0.0035, 0.7058, 0], ["Ba", "9b", 0.0102, 0.2955, 0.5011], ["As", "3a", 0, 0, 0.1093], ["P", "3a", 0, 0, 0.396], ["P", "3a", 0, 0, 0.6068], ["P", "3a", 0, 0, 0.8975]], "relaxed_in": "r²SCAN+rVV10", "starting_structure": "a calculated one from the Alexandria database"}, "ground_state": {"method": "r²SCAN+rVV10", "program": "dft", "energy_above_hull_meV_per_atom": 70, "band_gap_eV": 1.08, "magnetic_order": "none"}, "notes_on_the_results": {"notes": ["With 2% less and more volume (steps of 0.02 in ln V), and the shape and atoms relaxed, the pressure changes by +0.59 and −0.56 GPa, which is a bulk modulus of 28.6 GPa. Each 1% of volume changes a by 0.21% and c by 0.59%.", "The r²SCAN+rVV10 gap changes by +49 meV when squeezed and by −44 meV when stretched, so dE/d ln V is −2.32 eV and dE/dP is 81.3 meV per GPa.", "The least direct gap changes by +40 meV when squeezed and by −41 meV when stretched, so its dE/d ln V is −2.04 eV and its dE/dP is 71.3 meV per GPa.", "The remaining notes are on the crystal's structure and ground state.", "At its size, the gap in r²SCAN+rVV10 is typically 20 to 40% too narrow, by our tests, and can be under half the real one."]}, "run_times": {"this_property": ["r²SCAN+rVV10 relaxation in a fixed cell, 7 runs (10 atoms, 98 k-points): from 8 s (1 step) to 16 s (4 steps) on 16 vCPUs (AMD EPYC), summing to 77 s.", "r²SCAN+rVV10 single point with band energies, 3 runs (10 atoms, 3×3×3 k-mesh, bands at 15 k-points): 12 to 14 s each on 4 vCPUs (AMD EPYC), summing to 38 s.", "Together these used 23 vCPU-minutes."]}}